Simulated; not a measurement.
{"material": "amorphous Si₀.₉Mg₀.₁O₁.₉ on GaN", "family": "amorphous insulators on GaN and silicon carbide", "design": {"channel": "GaN", "host": "Si", "guest": "Mg", "share": 0.1, "nitrogen": 0}, "what": "one periodic stack of amorphous Si₀.₉Mg₀.₁O₁.₉ and GaN(0001), with two interfaces", "formula": "Ga120Mg4H18N120O89Si38", "method": "Quenched from the melt with the learned potential PET-MAD, and partly relaxed in r²SCAN with the channel's inner planes held. The barriers use this stack's line-up, HSE06 edges for the channel, and dielectric-dependent PBE0 edges for the vibrating glass. The channel is two mirrored halves, whose backs are capped with hydrogen and face each other across a gap.", "check_against_measurements": {"summary": "Barriers for holes were compared with 18 photoemission values from three groups, mostly of simple oxides on GaN. A change of insulator within one group's values was 0.63 eV off, against 1.03 eV for predicting no change, but among the metal oxides alone it was hardly better than predicting no change. Barriers for electrons failed the same check (1.6 eV off, no better than no change), and oxynitrides, the interface's own dipole and the other properties are unchecked.", "properties": {"barrier for holes": {"bar": "missed, with an error in a change of 0.63 eV, where 0.5 was allowed and predicting no change gives 1.03", "least_change_taken_as_resolved": "0.65 eV"}}, "failed": {"barrier for electrons": "an error in a change of 1.63 eV, against a bar of 0.50 and 1.60 for predicting no change"}}, "known_limit": "Against 12 measured cases on GaN and SiC, ten of this method's conduction edges were within about 0.8 eV, as often high as low. MgO's was about 3 eV too low, and that of an oxide of Al and Ti 1.5 eV too high. So a change in the barrier for electrons between insulators was no better than predicting none.", "caveats": ["By our own rule, a cell is partly crystallised if its cations' strongest Bragg peak is over half a perfect crystal's. Glassy ones have 0.15 to 0.4 of it, and some lie between.", "The hybrid's gaps of these glasses can miss those of real films by about 2 eV either way. Silica's is 9.9 eV against a measured 8.9 (Afanas'ev and Stesmans, 2000), and MgO's barriers on GaN are 2.3 eV for holes and 0.1 for electrons, against a measured 1.2 and 2.8 (Supardan and colleagues, 2019)."], "against_photoemission": "This very pair wasn't compared. In the check's SiO₂ on GaN, the barrier for holes is within 0.1 eV of the median of 2 series of measurements (whose values span 1.2 eV). This design may miss by another amount.", "quench_ps": 13.8, "partly_crystallised": false, "strongest_bragg_peak_of_the_cations": 0.192, "barriers_ev": {"electrons": 4.387, "holes": 1.325}, "r2scan_gap_at_one_k_point_ev": 0.895, "largest_force_left_ev_angstrom": 0.021, "structure_from_learned_potential": {"lattice_angstrom": [[9.567, 5.524, 0.0], [-9.567, 5.524, 0.0], [0.0, 0.0, 47.578]], "sites_fractional": [["Ga", 0.0024, 0.4983, 0.5921], ["Ga", 0.168, 0.8288, 0.5886], ["Ga", 0.0095, 0.9951, 0.5931], ["Ga", 0.1777, 0.3426, 0.5939], ["Ga", 0.3503, 0.6704, 0.5869], ["Ga", 0.3322, 0.1691, 0.5897], ["Ga", 0.5135, 0.5037, 0.5925], ["Ga", 0.656, 0.8256, 0.5882], ["Ga", 0.5086, 0.0216, 0.586], ["Ga", 0.6596, 0.3219, 0.5859], ["Ga", 0.8376, 0.6667, 0.5887], ["Ga", 0.8355, 0.1678, 0.5906], ["N", 0.1739, 0.6617, 0.5769], ["N", 0.3314, 0.0013, 0.5765], ["N", 0.164, 0.1701, 0.5776], ["N", 0.3431, 0.499, 0.5762], ["N", 0.5037, 0.85, 0.5745], ["N", 0.4981, 0.3331, 0.5755], ["N", 0.6718, 0.6676, 0.5762], ["N", 0.835, 0.9948, 0.5807], ["N", 0.6801, 0.1693, 0.5718], ["N", 0.8327, 0.4937, 0.577], ["N", 0.0035, 0.8319, 0.575], ["N", 0.0071, 0.3347, 0.5791], ["Ga", 0.1671, 0.6654, 0.5354], ["Ga", 0.3323, 0.0002, 0.5349], ["Ga", 0.1655, 0.1676, 0.5363], ["Ga", 0.3341, 0.4978, 0.5355], ["Ga", 0.5005, 0.8356, 0.534], ["Ga", 0.4988, 0.3337, 0.5349], ["Ga", 0.6667, 0.6654, 0.5351], ["Ga", 0.8345, 0.9998, 0.5366], ["Ga", 0.6687, 0.1669, 0.5327], ["Ga", 0.834, 0.4992, 0.5354], ["Ga", 0.0002, 0.834, 0.5349], ["Ga", 0.0019, 0.334, 0.5366], ["N", 0.0, 0.5, 0.5217], ["N", 0.1667, 0.8333, 0.5217], ["N", 0.0, 0.0, 0.5217], ["N", 0.1667, 0.3333, 0.5217], ["N", 0.3333, 0.6667, 0.5217], ["N", 0.3333, 0.1667, 0.5217], ["N", 0.5, 0.5, 0.5217], ["N", 0.6667, 0.8333, 0.5217], ["N", 0.5, 0.0, 0.5217], ["N", 0.6667, 0.3333, 0.5217], ["N", 0.8333, 0.6667, 0.5217], ["N", 0.8333, 0.1667, 0.5217], ["Ga", 0.0, 0.5, 0.4805], ["Ga", 0.1667, 0.8333, 0.4805], ["Ga", 0.0, 0.0, 0.4805], ["Ga", 0.1667, 0.3333, 0.4805], ["Ga", 0.3333, 0.6667, 0.4805], ["Ga", 0.3333, 0.1667, 0.4805], ["Ga", 0.5, 0.5, 0.4805], ["Ga", 0.6667, 0.8333, 0.4805], ["Ga", 0.5, 0.0, 0.4805], ["Ga", 0.6667, 0.3333, 0.4805], ["Ga", 0.8333, 0.6667, 0.4805], ["Ga", 0.8333, 0.1667, 0.4805], ["N", 0.1667, 0.6667, 0.4671], ["N", 0.3333, 1.0, 0.4671], ["N", 0.1667, 0.1667, 0.4671], ["N", 0.3333, 0.5, 0.4671], ["N", 0.5, 0.8333, 0.4671], ["N", 0.5, 0.3333, 0.4671], ["N", 0.6667, 0.6667, 0.4671], ["N", 0.8333, 1.0, 0.4671], ["N", 0.6667, 0.1667, 0.4671], ["N", 0.8333, 0.5, 0.4671], ["N", 0.0, 0.8333, 0.4671], ["N", 1.0, 0.3333, 0.4671], ["Ga", 0.1667, 0.6667, 0.426], ["Ga", 0.3333, 1.0, 0.426], ["Ga", 0.1667, 0.1667, 0.426], ["Ga", 0.3333, 0.5, 0.426], ["Ga", 0.5, 0.8333, 0.426], ["Ga", 0.5, 0.3333, 0.426], ["Ga", 0.6667, 0.6667, 0.426], ["Ga", 0.8333, 1.0, 0.426], ["Ga", 0.6667, 0.1667, 0.426], ["Ga", 0.8333, 0.5, 0.426], ["Ga", 0.0, 0.8333, 0.426], ["Ga", 1.0, 0.3333, 0.426], ["N", 0.0, 0.5, 0.4125], ["N", 0.1667, 0.8333, 0.4125], ["N", 0.0, 0.0, 0.4125], ["N", 0.1667, 0.3333, 0.4125], ["N", 0.3333, 0.6667, 0.4125], ["N", 0.3333, 0.1667, 0.4125], ["N", 0.5, 0.5, 0.4125], ["N", 0.6667, 0.8333, 0.4125], ["N", 0.5, 0.0, 0.4125], ["N", 0.6667, 0.3333, 0.4125], ["N", 0.8333, 0.6667, 0.4125], ["N", 0.8333, 0.1667, 0.4125], ["Ga", 0.0, 0.5, 0.3714], ["Ga", 0.1667, 0.8333, 0.3714], ["Ga", 0.0, 0.0, 0.3714], ["Ga", 0.1667, 0.3333, 0.3714], ["Ga", 0.3333, 0.6667, 0.3714], ["Ga", 0.3333, 0.1667, 0.3714], ["Ga", 0.5, 0.5, 0.3714], ["Ga", 0.6667, 0.8333, 0.3714], ["Ga", 0.5, 0.0, 0.3714], ["Ga", 0.6667, 0.3333, 0.3714], ["Ga", 0.8333, 0.6667, 0.3714], ["Ga", 0.8333, 0.1667, 0.3714], ["N", 0.1667, 0.6667, 0.3579], ["N", 0.3333, 1.0, 0.3579], ["N", 0.1667, 0.1667, 0.3579], ["N", 0.3333, 0.5, 0.3579], ["N", 0.5, 0.8333, 0.3579], ["N", 0.5, 0.3333, 0.3579], ["N", 0.6667, 0.6667, 0.3579], ["N", 0.8333, 1.0, 0.3579], ["N", 0.6667, 0.1667, 0.3579], ["N", 0.8333, 0.5, 0.3579], ["N", 0.0, 0.8333, 0.3579], ["N", 1.0, 0.3333, 0.3579], ["H", 0.3333, 1.0, 0.3365], ["H", 0.1667, 0.1667, 0.3365], ["H", 0.3333, 0.5, 0.3365], ["H", 0.5, 0.8333, 0.3365], ["H", 0.6667, 0.6667, 0.3365], ["H", 0.6667, 0.1667, 0.3365], ["H", 0.8333, 0.5, 0.3365], ["H", 0.0, 0.8333, 0.3365], ["H", 1.0, 0.3333, 0.3365], ["Ga", 0.9962, 0.4975, 0.0033], ["Ga", 0.1636, 0.8286, 0.9981], ["Ga", 0.0038, 0.9972, 0.0008], ["Ga", 0.1571, 0.3258, 0.0025], ["Ga", 0.3309, 0.6666, 0.9986], ["Ga", 0.319, 0.1552, 0.9998], ["Ga", 0.4883, 0.4849, 0.9982], ["Ga", 0.6654, 0.8346, 0.0017], ["Ga", 0.5009, 0.9977, 0.9979], ["Ga", 0.6645, 0.3229, 0.0017], ["Ga", 0.8312, 0.6582, 0.9999], ["Ga", 0.8479, 0.1671, 0.0039], ["N", 0.163, 0.6644, 0.0129], ["N", 0.3322, 0.994, 0.0125], ["N", 0.1627, 0.1665, 0.0161], ["N", 0.3277, 0.4973, 0.0123], ["N", 0.4967, 0.8317, 0.0132], ["N", 0.4956, 0.3211, 0.0125], ["N", 0.6598, 0.6582, 0.0108], ["N", 0.8391, 0.9981, 0.015], ["N", 0.6726, 0.1602, 0.0129], ["N", 0.8272, 0.4914, 0.015], ["N", 0.9962, 0.8267, 0.0136], ["N", 0.9994, 0.3387, 0.0174], ["Ga", 0.167, 0.6675, 0.0544], ["Ga", 0.3331, 0.9989, 0.0538], ["Ga", 0.1663, 0.1665, 0.0559], ["Ga", 0.3328, 0.5004, 0.054], ["Ga", 0.4991, 0.8336, 0.0543], ["Ga", 0.4988, 0.3315, 0.0543], ["Ga", 0.6657, 0.665, 0.0537], ["Ga", 0.8349, 0.9997, 0.0556], ["Ga", 0.6668, 0.1652, 0.0547], ["Ga", 0.8327, 0.499, 0.0556], ["Ga", 0.0002, 0.8326, 0.0544], ["Ga", 0.0003, 0.3343, 0.057], ["N", 0.0, 0.5, 0.068], ["N", 0.1667, 0.8333, 0.068], ["N", 0.0, 0.0, 0.068], ["N", 0.1667, 0.3333, 0.068], ["N", 0.3333, 0.6667, 0.068], ["N", 0.3333, 0.1667, 0.068], ["N", 0.5, 0.5, 0.068], ["N", 0.6667, 0.8333, 0.068], ["N", 0.5, 0.0, 0.068], ["N", 0.6667, 0.3333, 0.068], ["N", 0.8333, 0.6667, 0.068], ["N", 0.8333, 0.1667, 0.068], ["Ga", 0.0, 0.5, 0.1092], ["Ga", 0.1667, 0.8333, 0.1092], ["Ga", 0.0, 0.0, 0.1092], ["Ga", 0.1667, 0.3333, 0.1092], ["Ga", 0.3333, 0.6667, 0.1092], ["Ga", 0.3333, 0.1667, 0.1092], ["Ga", 0.5, 0.5, 0.1092], ["Ga", 0.6667, 0.8333, 0.1092], ["Ga", 0.5, 0.0, 0.1092], ["Ga", 0.6667, 0.3333, 0.1092], ["Ga", 0.8333, 0.6667, 0.1092], ["Ga", 0.8333, 0.1667, 0.1092], ["N", 0.1667, 0.6667, 0.1226], ["N", 0.3333, 1.0, 0.1226], ["N", 0.1667, 0.1667, 0.1226], ["N", 0.3333, 0.5, 0.1226], ["N", 0.5, 0.8333, 0.1226], ["N", 0.5, 0.3333, 0.1226], ["N", 0.6667, 0.6667, 0.1226], ["N", 0.8333, 1.0, 0.1226], ["N", 0.6667, 0.1667, 0.1226], ["N", 0.8333, 0.5, 0.1226], ["N", 0.0, 0.8333, 0.1226], ["N", 1.0, 0.3333, 0.1226], ["Ga", 0.1667, 0.6667, 0.1638], ["Ga", 0.3333, 1.0, 0.1638], ["Ga", 0.1667, 0.1667, 0.1638], ["Ga", 0.3333, 0.5, 0.1638], ["Ga", 0.5, 0.8333, 0.1638], ["Ga", 0.5, 0.3333, 0.1638], ["Ga", 0.6667, 0.6667, 0.1638], ["Ga", 0.8333, 1.0, 0.1638], ["Ga", 0.6667, 0.1667, 0.1638], ["Ga", 0.8333, 0.5, 0.1638], ["Ga", 0.0, 0.8333, 0.1638], ["Ga", 1.0, 0.3333, 0.1638], ["N", 0.0, 0.5, 0.1772], ["N", 0.1667, 0.8333, 0.1772], ["N", 0.0, 0.0, 0.1772], ["N", 0.1667, 0.3333, 0.1772], ["N", 0.3333, 0.6667, 0.1772], ["N", 0.3333, 0.1667, 0.1772], ["N", 0.5, 0.5, 0.1772], ["N", 0.6667, 0.8333, 0.1772], ["N", 0.5, 0.0, 0.1772], ["N", 0.6667, 0.3333, 0.1772], ["N", 0.8333, 0.6667, 0.1772], ["N", 0.8333, 0.1667, 0.1772], ["Ga", 0.0, 0.5, 0.2184], ["Ga", 0.1667, 0.8333, 0.2184], ["Ga", 0.0, 0.0, 0.2184], ["Ga", 0.1667, 0.3333, 0.2184], ["Ga", 0.3333, 0.6667, 0.2184], ["Ga", 0.3333, 0.1667, 0.2184], ["Ga", 0.5, 0.5, 0.2184], ["Ga", 0.6667, 0.8333, 0.2184], ["Ga", 0.5, 0.0, 0.2184], ["Ga", 0.6667, 0.3333, 0.2184], ["Ga", 0.8333, 0.6667, 0.2184], ["Ga", 0.8333, 0.1667, 0.2184], ["N", 0.1667, 0.6667, 0.2318], ["N", 0.3333, 1.0, 0.2318], ["N", 0.1667, 0.1667, 0.2318], ["N", 0.3333, 0.5, 0.2318], ["N", 0.5, 0.8333, 0.2318], ["N", 0.5, 0.3333, 0.2318], ["N", 0.6667, 0.6667, 0.2318], ["N", 0.8333, 1.0, 0.2318], ["N", 0.6667, 0.1667, 0.2318], ["N", 0.8333, 0.5, 0.2318], ["N", 0.0, 0.8333, 0.2318], ["N", 1.0, 0.3333, 0.2318], ["H", 0.3333, 1.0, 0.2532], ["H", 0.1667, 0.1667, 0.2532], ["H", 0.3333, 0.5, 0.2532], ["H", 0.5, 0.8333, 0.2532], ["H", 0.6667, 0.6667, 0.2532], ["H", 0.6667, 0.1667, 0.2532], ["H", 0.8333, 0.5, 0.2532], ["H", 0.0, 0.8333, 0.2532], ["H", 1.0, 0.3333, 0.2532], ["O", 0.0497, 0.7326, 0.7656], ["O", 0.4616, 0.5992, 0.7805], ["Mg", 0.2717, 0.1726, 0.8337], ["Si", 0.2973, 0.7459, 0.8269], ["O", 0.2093, 0.0791, 0.7782], ["O", 0.8479, 0.2761, 0.6959], ["Si", 0.6266, 0.4297, 0.6579], ["O", 0.6971, 0.9055, 0.9663], ["O", 0.8606, 0.6673, 0.6266], ["O", 0.1897, 0.4554, 0.9413], ["O", 0.4099, 0.3999, 0.9647], ["O", 0.8719, 0.6685, 0.7238], ["Mg", 0.0171, 0.2712, 0.8527], ["Si", 0.0426, 0.025, 0.7755], ["O", 0.7709, 0.3296, 0.8689], ["O", 0.2623, 0.1295, 0.8724], ["O", 0.8054, 0.1231, 0.8769], ["O", 0.4376, 0.6489, 0.919], ["Si", 1.0, 0.6745, 0.6386], ["O", 0.2973, 0.4647, 0.7363], ["Si", 0.1044, 0.9469, 0.9492], ["Si", 0.5301, 0.8863, 0.7192], ["O", 0.2673, 0.1803, 0.7267], ["O", 0.2023, 0.413, 0.7876], ["Si", 0.1764, 0.1303, 0.8979], ["O", 0.6939, 0.3151, 0.9598], ["Si", 0.5708, 0.6322, 0.9115], ["O", 0.6767, 0.9088, 0.7071], ["O", 0.4414, 0.7433, 0.8231], ["O", 0.1967, 0.0803, 0.9692], ["Si", 0.7651, 0.9052, 0.6805], ["O", 0.4275, 0.9195, 0.7], ["Si", 0.5295, 0.6803, 0.8093], ["Si", 0.9425, 0.2128, 0.687], ["O", 0.8241, 0.974, 0.9178], ["O", 0.241, 0.4044, 0.6309], ["O", 0.5812, 0.0845, 0.6631], ["O", 0.1358, 0.2258, 0.827], ["O", 0.5638, 0.4693, 0.629], ["Si", 0.6757, 0.6297, 0.8544], ["O", 0.048, 0.3363, 0.6639], ["O", 0.7335, 0.3665, 0.65], ["Si", 0.4707, 0.0586, 0.8271], ["O", 0.2268, 0.6577, 0.8545], ["O", 0.0396, 0.1454, 0.8881], ["O", 0.7977, 0.1909, 0.6273], ["O", 0.4568, 0.1475, 0.7565], ["Si", 0.2769, 0.5882, 0.7228], ["Si", 0.4757, 0.0176, 0.7669], ["O", 0.858, 0.8315, 0.6864], ["O", 0.9393, 0.9125, 0.9605], ["O", 0.866, 0.0626, 0.6705], ["O", 0.9195, 0.2451, 0.9246], ["O", 0.0023, 0.5286, 0.6314], ["O", 0.5162, 0.0464, 0.9608], ["O", 0.0179, 0.156, 0.7751], ["O", 0.1262, 0.822, 0.9601], ["O", 0.3041, 0.1733, 0.6279], ["Si", 0.8242, 0.4828, 0.8811], ["O", 0.8169, 0.7339, 0.8372], ["O", 0.3917, 0.3419, 0.7699], ["O", 0.7124, 0.5599, 0.6788], ["O", 0.0221, 0.2408, 0.972], ["Si", 0.9242, 0.7493, 0.7535], ["O", 0.9561, 0.2952, 0.8161], ["O", 0.298, 0.9806, 0.6593], ["O", 0.0787, 0.4147, 0.8804], ["O", 0.5409, 0.0413, 0.7981], ["Si", 0.4878, 0.7293, 0.6478], ["Si", 0.291, 0.6222, 0.9323], ["O", 0.1451, 0.7934, 0.6262], ["O", 0.1833, 0.6223, 0.744], ["O", 0.8101, 0.6919, 0.779], ["Si", 0.7873, 0.8748, 0.9443], ["O", 0.0425, 0.1941, 0.71], ["O", 0.8121, 0.4669, 0.9156], ["O", 0.3255, 0.7049, 0.9617], ["O", 0.2724, 0.3473, 0.6832], ["O", 0.6983, 0.7148, 0.9342], ["O", 0.4381, 0.1804, 0.8237], ["O", 0.0542, 0.9717, 0.6294], ["O", 0.3218, 0.8805, 0.7647], ["O", 0.4574, 0.2223, 0.935], ["O", 0.6285, 0.1527, 0.91], ["O", 0.6853, 0.81, 0.8032], ["O", 0.1565, 0.0845, 0.6771], ["Si", 0.1903, 0.7265, 0.7685], ["O", 0.962, 0.4467, 0.9606], ["Si", 0.8215, 0.7918, 0.8055], ["Si", 0.4235, 0.9552, 0.6675], ["O", 0.8312, 0.5957, 0.964], ["Si", 0.2227, 0.4476, 0.6664], ["Si", 0.3366, 0.4527, 0.7686], ["O", 0.2567, 0.2609, 0.92], ["Si", 0.8986, 0.1225, 0.9028], ["O", 0.5725, 0.9851, 0.7465], ["Mg", 0.3745, 0.3462, 0.6485], ["Si", 0.0701, 0.2728, 0.8009], ["Si", 0.1977, 0.0412, 0.6478], ["Si", 0.1227, 0.5739, 0.8797], ["O", 0.5561, 0.1766, 0.6154], ["O", 0.4992, 0.6981, 0.6145], ["O", 0.5482, 0.5764, 0.8318], ["O", 0.979, 0.6673, 0.6735], ["Si", 0.8282, 0.4685, 0.9483], ["O", 0.5229, 0.4684, 0.9144], ["O", 0.3943, 0.584, 0.6634], ["O", 0.9755, 0.9155, 0.7493], ["O", 0.9852, 0.5941, 0.8757], ["O", 0.7123, 0.5213, 0.8692], ["O", 0.5682, 0.0753, 0.8548], ["Si", 0.3357, 0.1875, 0.7572], ["Mg", 0.9303, 0.4311, 0.6695], ["Si", 0.4103, 0.3401, 0.9335], ["O", 0.4936, 0.3105, 0.6724], ["O", 0.331, 0.9043, 0.8317], ["Si", 0.0298, 0.3469, 0.9473], ["O", 0.9698, 0.9342, 0.8038], ["O", 0.4151, 0.8266, 0.6483], ["Si", 0.6691, 0.2008, 0.6403], ["O", 0.6504, 0.8142, 0.6565], ["O", 0.1122, 0.9846, 0.9168], ["O", 0.2021, 0.6532, 0.9095], ["O", 0.4346, 0.7199, 0.7237], ["O", 0.6319, 0.6942, 0.8809], ["Si", 0.187, 0.2005, 0.7008], ["Si", 0.5699, 0.1737, 0.9396], ["Si", 0.6837, 0.1682, 0.8771], ["O", 0.1979, 0.675, 0.7998], ["O", 0.1959, 0.5397, 0.6926], ["Si", 0.8556, 0.6858, 0.6905]]}, "structure_after_r2scan": {"lattice_angstrom": [[9.567, 5.524, 0.0], [-9.567, 5.524, 0.0], [0.0, 0.0, 47.578]], "sites_fractional": [["Ga", 0.0022, 0.5011, 0.5929], ["Ga", 0.1684, 0.8313, 0.589], ["Ga", 0.0097, 0.9981, 0.5928], ["Ga", 0.1785, 0.3454, 0.594], ["Ga", 0.3505, 0.6726, 0.5866], ["Ga", 0.3335, 0.1717, 0.5888], ["Ga", 0.5124, 0.5058, 0.5925], ["Ga", 0.6562, 0.8279, 0.5881], ["Ga", 0.5082, 0.0214, 0.5875], ["Ga", 0.6597, 0.3233, 0.5864], ["Ga", 0.8371, 0.669, 0.5885], ["Ga", 0.8348, 0.1708, 0.5913], ["N", 0.1737, 0.6639, 0.5772], ["N", 0.3324, 0.0028, 0.5766], ["N", 0.1644, 0.1726, 0.5772], ["N", 0.3434, 0.5012, 0.576], ["N", 0.5041, 0.8518, 0.5741], ["N", 0.4998, 0.3362, 0.5753], ["N", 0.6714, 0.6696, 0.576], ["N", 0.8352, 0.998, 0.5807], ["N", 0.6787, 0.1696, 0.5722], ["N", 0.833, 0.4957, 0.5772], ["N", 0.0041, 0.8344, 0.575], ["N", 0.007, 0.3374, 0.5794], ["Ga", 0.167, 0.6656, 0.5357], ["Ga", 0.3328, 0.0002, 0.5352], ["Ga", 0.1654, 0.1679, 0.5363], ["Ga", 0.3342, 0.498, 0.5355], ["Ga", 0.5007, 0.8363, 0.534], ["Ga", 0.4993, 0.3342, 0.5349], ["Ga", 0.6666, 0.6657, 0.5351], ["Ga", 0.8345, 0.0004, 0.5368], ["Ga", 0.6683, 0.1666, 0.5331], ["Ga", 0.8339, 0.4992, 0.5357], ["Ga", 0.0004, 0.8343, 0.535], ["Ga", 0.0018, 0.3344, 0.537], ["N", 0.0, 0.5, 0.5217], ["N", 0.1667, 0.8333, 0.5217], ["N", 0.0, 0.0, 0.5217], ["N", 0.1667, 0.3333, 0.5217], ["N", 0.3333, 0.6667, 0.5217], ["N", 0.3333, 0.1667, 0.5217], ["N", 0.5, 0.5, 0.5217], ["N", 0.6667, 0.8333, 0.5217], ["N", 0.5, 0.0, 0.5217], ["N", 0.6667, 0.3333, 0.5217], ["N", 0.8333, 0.6667, 0.5217], ["N", 0.8333, 0.1667, 0.5217], ["Ga", 0.0, 0.5, 0.4805], ["Ga", 0.1667, 0.8333, 0.4805], ["Ga", 0.0, 0.0, 0.4805], ["Ga", 0.1667, 0.3333, 0.4805], ["Ga", 0.3333, 0.6667, 0.4805], ["Ga", 0.3333, 0.1667, 0.4805], ["Ga", 0.5, 0.5, 0.4805], ["Ga", 0.6667, 0.8333, 0.4805], ["Ga", 0.5, 0.0, 0.4805], ["Ga", 0.6667, 0.3333, 0.4805], ["Ga", 0.8333, 0.6667, 0.4805], ["Ga", 0.8333, 0.1667, 0.4805], ["N", 0.1667, 0.6667, 0.4671], ["N", 0.3333, 1.0, 0.4671], ["N", 0.1667, 0.1667, 0.4671], ["N", 0.3333, 0.5, 0.4671], ["N", 0.5, 0.8333, 0.4671], ["N", 0.5, 0.3333, 0.4671], ["N", 0.6667, 0.6667, 0.4671], ["N", 0.8333, 1.0, 0.4671], ["N", 0.6667, 0.1667, 0.4671], ["N", 0.8333, 0.5, 0.4671], ["N", 0.0, 0.8333, 0.4671], ["N", 1.0, 0.3333, 0.4671], ["Ga", 0.1667, 0.6667, 0.426], ["Ga", 0.3333, 1.0, 0.426], ["Ga", 0.1667, 0.1667, 0.426], ["Ga", 0.3333, 0.5, 0.426], ["Ga", 0.5, 0.8333, 0.426], ["Ga", 0.5, 0.3333, 0.426], ["Ga", 0.6667, 0.6667, 0.426], ["Ga", 0.8333, 1.0, 0.426], ["Ga", 0.6667, 0.1667, 0.426], ["Ga", 0.8333, 0.5, 0.426], ["Ga", 0.0, 0.8333, 0.426], ["Ga", 1.0, 0.3333, 0.426], ["N", 0.0, 0.5, 0.4125], ["N", 0.1667, 0.8333, 0.4125], ["N", 0.0, 0.0, 0.4125], ["N", 0.1667, 0.3333, 0.4125], ["N", 0.3333, 0.6667, 0.4125], ["N", 0.3333, 0.1667, 0.4125], ["N", 0.5, 0.5, 0.4125], ["N", 0.6667, 0.8333, 0.4125], ["N", 0.5, 0.0, 0.4125], ["N", 0.6667, 0.3333, 0.4125], ["N", 0.8333, 0.6667, 0.4125], ["N", 0.8333, 0.1667, 0.4125], ["Ga", 0.0, 0.5, 0.3714], ["Ga", 0.1667, 0.8333, 0.3714], ["Ga", 0.0, 0.0, 0.3714], ["Ga", 0.1667, 0.3333, 0.3714], ["Ga", 0.3333, 0.6667, 0.3714], ["Ga", 0.3333, 0.1667, 0.3714], ["Ga", 0.5, 0.5, 0.3714], ["Ga", 0.6667, 0.8333, 0.3714], ["Ga", 0.5, 0.0, 0.3714], ["Ga", 0.6667, 0.3333, 0.3714], ["Ga", 0.8333, 0.6667, 0.3714], ["Ga", 0.8333, 0.1667, 0.3714], ["N", 0.1667, 0.6667, 0.3579], ["N", 0.3333, 1.0, 0.3579], ["N", 0.1667, 0.1667, 0.3579], ["N", 0.3333, 0.5, 0.3579], ["N", 0.5, 0.8333, 0.3579], ["N", 0.5, 0.3333, 0.3579], ["N", 0.6667, 0.6667, 0.3579], ["N", 0.8333, 1.0, 0.3579], ["N", 0.6667, 0.1667, 0.3579], ["N", 0.8333, 0.5, 0.3579], ["N", 0.0, 0.8333, 0.3579], ["N", 1.0, 0.3333, 0.3579], ["H", 0.3333, 1.0, 0.3365], ["H", 0.1667, 0.1667, 0.3365], ["H", 0.3333, 0.5, 0.3365], ["H", 0.5, 0.8333, 0.3365], ["H", 0.6667, 0.6667, 0.3365], ["H", 0.6667, 0.1667, 0.3365], ["H", 0.8333, 0.5, 0.3365], ["H", 0.0, 0.8333, 0.3365], ["H", 1.0, 0.3333, 0.3365], ["Ga", 0.9932, 0.4976, 0.0028], ["Ga", 0.1606, 0.8281, 0.9974], ["Ga", 0.0075, 0.0005, 0.0004], ["Ga", 0.1548, 0.3278, 0.0019], ["Ga", 0.3296, 0.668, 0.9984], ["Ga", 0.3137, 0.1563, 0.999], ["Ga", 0.4847, 0.4838, 0.998], ["Ga", 0.6645, 0.8357, 0.0014], ["Ga", 0.4994, 0.9987, 0.9975], ["Ga", 0.6624, 0.3233, 0.0012], ["Ga", 0.8285, 0.6593, 0.9992], ["Ga", 0.8481, 0.1678, 0.0025], ["N", 0.161, 0.6647, 0.0127], ["N", 0.3294, 0.9958, 0.0117], ["N", 0.1638, 0.172, 0.0164], ["N", 0.3263, 0.4988, 0.0122], ["N", 0.4955, 0.8331, 0.0132], ["N", 0.4939, 0.3211, 0.0123], ["N", 0.6572, 0.6582, 0.0107], ["N", 0.84, 0.9991, 0.0144], ["N", 0.6723, 0.1614, 0.0124], ["N", 0.8253, 0.4921, 0.0146], ["N", 0.994, 0.8266, 0.0134], ["N", 0.9983, 0.3404, 0.0171], ["Ga", 0.1664, 0.6674, 0.0541], ["Ga", 0.3326, 0.9992, 0.0534], ["Ga", 0.1667, 0.1674, 0.056], ["Ga", 0.3323, 0.5004, 0.0539], ["Ga", 0.4987, 0.8337, 0.0541], ["Ga", 0.4986, 0.3313, 0.0541], ["Ga", 0.6654, 0.6649, 0.0535], ["Ga", 0.8352, 1.0, 0.0551], ["Ga", 0.6671, 0.1653, 0.0542], ["Ga", 0.8325, 0.4992, 0.0553], ["Ga", 0.9996, 0.8324, 0.0542], ["Ga", 0.0003, 0.3345, 0.0567], ["N", 0.0, 0.5, 0.068], ["N", 0.1667, 0.8333, 0.068], ["N", 0.0, 0.0, 0.068], ["N", 0.1667, 0.3333, 0.068], ["N", 0.3333, 0.6667, 0.068], ["N", 0.3333, 0.1667, 0.068], ["N", 0.5, 0.5, 0.068], ["N", 0.6667, 0.8333, 0.068], ["N", 0.5, 0.0, 0.068], ["N", 0.6667, 0.3333, 0.068], ["N", 0.8333, 0.6667, 0.068], ["N", 0.8333, 0.1667, 0.068], ["Ga", 0.0, 0.5, 0.1092], ["Ga", 0.1667, 0.8333, 0.1092], ["Ga", 0.0, 0.0, 0.1092], ["Ga", 0.1667, 0.3333, 0.1092], ["Ga", 0.3333, 0.6667, 0.1092], ["Ga", 0.3333, 0.1667, 0.1092], ["Ga", 0.5, 0.5, 0.1092], ["Ga", 0.6667, 0.8333, 0.1092], ["Ga", 0.5, 0.0, 0.1092], ["Ga", 0.6667, 0.3333, 0.1092], ["Ga", 0.8333, 0.6667, 0.1092], ["Ga", 0.8333, 0.1667, 0.1092], ["N", 0.1667, 0.6667, 0.1226], ["N", 0.3333, 1.0, 0.1226], ["N", 0.1667, 0.1667, 0.1226], ["N", 0.3333, 0.5, 0.1226], ["N", 0.5, 0.8333, 0.1226], ["N", 0.5, 0.3333, 0.1226], ["N", 0.6667, 0.6667, 0.1226], ["N", 0.8333, 1.0, 0.1226], ["N", 0.6667, 0.1667, 0.1226], ["N", 0.8333, 0.5, 0.1226], ["N", 0.0, 0.8333, 0.1226], ["N", 1.0, 0.3333, 0.1226], ["Ga", 0.1667, 0.6667, 0.1638], ["Ga", 0.3333, 1.0, 0.1638], ["Ga", 0.1667, 0.1667, 0.1638], ["Ga", 0.3333, 0.5, 0.1638], ["Ga", 0.5, 0.8333, 0.1638], ["Ga", 0.5, 0.3333, 0.1638], ["Ga", 0.6667, 0.6667, 0.1638], ["Ga", 0.8333, 1.0, 0.1638], ["Ga", 0.6667, 0.1667, 0.1638], ["Ga", 0.8333, 0.5, 0.1638], ["Ga", 0.0, 0.8333, 0.1638], ["Ga", 1.0, 0.3333, 0.1638], ["N", 0.0, 0.5, 0.1772], ["N", 0.1667, 0.8333, 0.1772], ["N", 0.0, 0.0, 0.1772], ["N", 0.1667, 0.3333, 0.1772], ["N", 0.3333, 0.6667, 0.1772], ["N", 0.3333, 0.1667, 0.1772], ["N", 0.5, 0.5, 0.1772], ["N", 0.6667, 0.8333, 0.1772], ["N", 0.5, 0.0, 0.1772], ["N", 0.6667, 0.3333, 0.1772], ["N", 0.8333, 0.6667, 0.1772], ["N", 0.8333, 0.1667, 0.1772], ["Ga", 0.0, 0.5, 0.2184], ["Ga", 0.1667, 0.8333, 0.2184], ["Ga", 0.0, 0.0, 0.2184], ["Ga", 0.1667, 0.3333, 0.2184], ["Ga", 0.3333, 0.6667, 0.2184], ["Ga", 0.3333, 0.1667, 0.2184], ["Ga", 0.5, 0.5, 0.2184], ["Ga", 0.6667, 0.8333, 0.2184], ["Ga", 0.5, 0.0, 0.2184], ["Ga", 0.6667, 0.3333, 0.2184], ["Ga", 0.8333, 0.6667, 0.2184], ["Ga", 0.8333, 0.1667, 0.2184], ["N", 0.1667, 0.6667, 0.2318], ["N", 0.3333, 1.0, 0.2318], ["N", 0.1667, 0.1667, 0.2318], ["N", 0.3333, 0.5, 0.2318], ["N", 0.5, 0.8333, 0.2318], ["N", 0.5, 0.3333, 0.2318], ["N", 0.6667, 0.6667, 0.2318], ["N", 0.8333, 1.0, 0.2318], ["N", 0.6667, 0.1667, 0.2318], ["N", 0.8333, 0.5, 0.2318], ["N", 0.0, 0.8333, 0.2318], ["N", 1.0, 0.3333, 0.2318], ["H", 0.3333, 1.0, 0.2532], ["H", 0.1667, 0.1667, 0.2532], ["H", 0.3333, 0.5, 0.2532], ["H", 0.5, 0.8333, 0.2532], ["H", 0.6667, 0.6667, 0.2532], ["H", 0.6667, 0.1667, 0.2532], ["H", 0.8333, 0.5, 0.2532], ["H", 0.0, 0.8333, 0.2532], ["H", 1.0, 0.3333, 0.2532], ["O", 0.043, 0.7512, 0.7648], ["O", 0.4616, 0.6066, 0.7786], ["Mg", 0.264, 0.174, 0.8347], ["Si", 0.2818, 0.7458, 0.8271], ["O", 0.197, 0.083, 0.7766], ["O", 0.8498, 0.2918, 0.6958], ["Si", 0.6223, 0.437, 0.6579], ["O", 0.6872, 0.9004, 0.9657], ["O", 0.8589, 0.6747, 0.6263], ["O", 0.1737, 0.4495, 0.9421], ["O", 0.3934, 0.3867, 0.9655], ["O", 0.8616, 0.6797, 0.7238], ["Mg", 0.0126, 0.2752, 0.8535], ["Si", 0.0318, 0.0358, 0.7753], ["O", 0.7613, 0.3279, 0.8684], ["O", 0.2541, 0.1321, 0.8735], ["O", 0.7908, 0.1181, 0.8767], ["O", 0.412, 0.6332, 0.9167], ["Si", 0.9968, 0.6811, 0.6388], ["O", 0.2768, 0.4615, 0.7375], ["Si", 0.0809, 0.9295, 0.9487], ["Si", 0.5163, 0.878, 0.7186], ["O", 0.267, 0.1917, 0.7254], ["O", 0.2067, 0.4241, 0.7902], ["Si", 0.161, 0.1231, 0.8984], ["O", 0.6794, 0.312, 0.9589], ["Si", 0.5468, 0.6181, 0.9104], ["O", 0.6642, 0.8956, 0.7085], ["O", 0.4212, 0.7371, 0.8212], ["O", 0.1609, 0.0604, 0.971], ["Si", 0.7564, 0.9101, 0.6811], ["O", 0.4222, 0.9028, 0.6954], ["Si", 0.5188, 0.6835, 0.8082], ["Si", 0.9397, 0.224, 0.6867], ["O", 0.8053, 0.9608, 0.9166], ["O", 0.242, 0.4092, 0.6309], ["O", 0.5821, 0.1084, 0.6657], ["O", 0.1296, 0.2289, 0.8278], ["O", 0.5566, 0.4754, 0.6294], ["Si", 0.6637, 0.6294, 0.8533], ["O", 0.0451, 0.3422, 0.6625], ["O", 0.7341, 0.3812, 0.6495], ["Si", 0.4611, 0.0597, 0.826], ["O", 0.2199, 0.665, 0.856], ["O", 0.0246, 0.1383, 0.8883], ["O", 0.7956, 0.1976, 0.6276], ["O", 0.4425, 0.1446, 0.7555], ["Si", 0.2544, 0.585, 0.7245], ["Si", 0.4642, 0.017, 0.7661], ["O", 0.8553, 0.841, 0.6845], ["O", 0.9146, 0.8844, 0.9582], ["O", 0.8533, 0.0698, 0.6722], ["O", 0.9033, 0.2338, 0.9246], ["O", 0.0026, 0.5369, 0.6319], ["O", 0.5111, 0.0416, 0.9602], ["O", 0.0156, 0.1719, 0.7754], ["O", 0.1183, 0.8147, 0.9596], ["O", 0.3068, 0.1783, 0.6266], ["Si", 0.8121, 0.4814, 0.8801], ["O", 0.8055, 0.7414, 0.8373], ["O", 0.3857, 0.3459, 0.7695], ["O", 0.705, 0.57, 0.6785], ["O", 0.007, 0.2337, 0.972], ["Si", 0.9131, 0.7617, 0.7535], ["O", 0.9567, 0.3087, 0.8174], ["O", 0.2935, 0.9899, 0.6605], ["O", 0.07, 0.4171, 0.8815], ["O", 0.5333, 0.0445, 0.797], ["Si", 0.4822, 0.7517, 0.6457], ["Si", 0.274, 0.6154, 0.9322], ["O", 0.1427, 0.8009, 0.6266], ["O", 0.1609, 0.6186, 0.7457], ["O", 0.8001, 0.7024, 0.7792], ["Si", 0.7676, 0.8603, 0.9431], ["O", 0.0453, 0.2106, 0.7091], ["O", 0.7993, 0.4656, 0.9147], ["O", 0.3206, 0.7002, 0.9614], ["O", 0.2822, 0.3765, 0.6836], ["O", 0.6695, 0.7002, 0.9338], ["O", 0.4274, 0.1808, 0.823], ["O", 0.0532, 0.9802, 0.6294], ["O", 0.3131, 0.8763, 0.7655], ["O", 0.4363, 0.2088, 0.9361], ["O", 0.6138, 0.1519, 0.9092], ["O", 0.6734, 0.8186, 0.8037], ["O", 0.1664, 0.1182, 0.6745], ["Si", 0.1732, 0.7285, 0.7695], ["O", 0.9462, 0.4386, 0.96], ["Si", 0.8108, 0.8018, 0.8057], ["Si", 0.4271, 0.9727, 0.6657], ["O", 0.8177, 0.5902, 0.9635], ["Si", 0.2165, 0.4607, 0.6659], ["Si", 0.3318, 0.4577, 0.7689], ["O", 0.2351, 0.2491, 0.9218], ["Si", 0.8811, 0.1114, 0.9024], ["O", 0.5574, 0.9871, 0.7441], ["Mg", 0.3667, 0.3452, 0.6488], ["Si", 0.0691, 0.2842, 0.8021], ["Si", 0.1979, 0.0522, 0.6473], ["Si", 0.1111, 0.5758, 0.8801], ["O", 0.5577, 0.1822, 0.616], ["O", 0.4991, 0.7028, 0.6143], ["O", 0.5385, 0.5785, 0.8304], ["O", 0.9721, 0.6732, 0.6738], ["Si", 0.8151, 0.4643, 0.9474], ["O", 0.5005, 0.4542, 0.9139], ["O", 0.3625, 0.6182, 0.6611], ["O", 0.9595, 0.9268, 0.7492], ["O", 0.9729, 0.5935, 0.875], ["O", 0.7012, 0.5196, 0.8675], ["O", 0.5582, 0.0753, 0.8538], ["Si", 0.3268, 0.1916, 0.7566], ["Mg", 0.945, 0.4567, 0.673], ["Si", 0.3916, 0.3288, 0.934], ["O", 0.4903, 0.3164, 0.6724], ["O", 0.3214, 0.9064, 0.8309], ["Si", 0.0136, 0.3385, 0.9469], ["O", 0.958, 0.9453, 0.8037], ["O", 0.4351, 0.8704, 0.6406], ["Si", 0.6721, 0.2147, 0.6414], ["O", 0.6409, 0.8246, 0.6568], ["O", 0.099, 0.9761, 0.9167], ["O", 0.1826, 0.6505, 0.9109], ["O", 0.4129, 0.7156, 0.7253], ["O", 0.6126, 0.6839, 0.8803], ["Si", 0.1927, 0.2244, 0.7002], ["Si", 0.5564, 0.1683, 0.9392], ["Si", 0.6715, 0.1663, 0.8764], ["O", 0.1724, 0.6758, 0.8013], ["O", 0.1733, 0.5371, 0.6941], ["Si", 0.8483, 0.6943, 0.6904]]}, "definitions": "The barrier for holes is the channel's valence edge less the insulator's, and that for electrons is the insulator's conduction edge less the channel's. By our own rule, the glass's valence edge passes over one filled level for every 20 anions, which in oxides usually puts it 0.2 to 0.7 eV under the highest, and with nitrogen can put it further. Its conduction edge passes over up to as many empty levels that are spread over fewer than ten atoms.", "run_times": ["r²SCAN and HSE06 on the channel's crystal (4 atoms): 11 s on 16 vCPUs (Intel Xeon).", "melt, quench and vibrations of the glass with PET-MAD, 6 runs (116 atoms): 1,085 to 1,237 s each on 4 vCPUs (Intel Xeon).", "r²SCAN relaxation of the glass in the DFT code, 6 runs (116 atoms): 180 to 485 s each on 16 vCPUs (AMD EPYC, Intel Xeon).", "levels of the glass in the DFT code, once with HSE06 and twice with dielectric-dependent PBE0, 6 runs (116 atoms): 208 to 313 s each on 16 vCPUs (AMD EPYC).", "melt and quench of the insulator on the channel with PET-MAD, 10 runs (299 atoms): 1,183 to 1,968 s each on 16 vCPUs (AMD EPYC).", "r²SCAN relaxation of the stack in the DFT code, 10 runs (389 atoms): 320 to 684 s each on 16 vCPUs (AMD EPYC)."]}